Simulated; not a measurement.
{"property": "core-level binding energies and their shifts (XPS)", "surface": "Si(100)-(2×1), with one H on each dimer atom", "species": "What this step leaves on the surface.", "step": "Ligand exchange on a hydrogen-ended face, on Si(100)-(2×1), with one H on each dimer atom: SiHCl₃ binds at Si–H and loses Cl as HCl", "equation": "Si–H* + SiHCl₃ → Si–SiHCl₂* + HCl", "notation": "A star marks what is bound to the surface.", "molecules": ["SiHCl₃, trichlorosilane (TCS)", "HCl, hydrogen chloride"], "structure_from": "r²SCAN+rVV10 in our DFT code relaxed it, after a search with a learned potential. In that functional the step's energy is +0.60 eV, where a negative one is downhill. That doesn't show that the step occurs, and the product may have lower forms.", "series": ["Core levels after a step on several surfaces: SiHCl₃ binds at X–H and loses Cl as HCl, changing the surface", "Core levels after a step on Si(100)-(2×1), with one H on each dimer atom: SiHL₃ binds at Si–H and loses L as HL, changing the ligand L", "Core levels after a step on Si(100)-(2×1), with one H on each dimer atom: a precursor of Si binds at Si–H and loses Cl as HCl, changing the rest of the precursor"], "slab": "The slab was cut from the bulk crystal, with 7 atomic layers and an H-capped back. The lowest 2 layers and their H are held. Here its cell has 57 Si, 24 H and 2 Cl in all, on 1.18 nm², which makes 0.85 of the added species per nm². This is the flat monohydride, whereas a wafer that was last cleaned in HF is rougher and richer in H.", "definition": "A binding energy is the energy that takes one electron out of that atom's core shell, with the other electrons relaxed and the nuclei held, as in the main line of an X-ray photoelectron spectrum (XPS). It counts from the clean face's vacuum level, with the substrate's own lines held where they are on the clean face, as spectra are aligned in practice. A measured spectrum counts from the sample's Fermi level, and so lies several eV lower, so it's the distances between the lines here, the substrate's included, that compare with one. A shift is this line less the other, so that a positive one is a higher binding energy. Its initial-state part is the change in the depth of the shell's Kohn–Sham level without a hole, and its final-state part is the rest, which is negative where the hole is better screened. Satellites, multiplets and vibrations are left out.", "method": "Plane-wave PAW DFT in VASP 6.6.1, in r²SCAN, HSE06 and PBEsol, all on that one structure, with a cutoff of 450 eV, real-space projectors, Gaussian smearing of 0.05 eV, a shifted 2×2 mesh, and the Coulomb kernel cut off across the vacuum. The PAW files are Si_GW, H and Cl_GW. Each energy is the difference of two self-consistent total energies, with and without the hole (ΔSCF). The hole is spherical and has no spin, and the rest of the core is frozen. The runs have no spin. The electron leaves the slab. Our own classical correction turns the thin slab, with a hole in every cell, into a thick solid with one hole. It treats the hole as a charge in a layered dielectric (after Komsa and Pasquarello, Phys. Rev. Lett. 110, 095505, 2013), whose permittivity is the slab's own answer to a field in r²SCAN. With a hole the bands' fillings are held, with few or no empty bands, so VASP's warnings of too few bands and of their order are expected. The energy is minimised until a step gains under 3 meV, or for at most 16 steps (twice, if those still gain over 30), in PBEsol from the ground state's orbitals, and then in each other functional from the last one's. That aims at the state which grows out of the ground state, though where the hole pulls an empty level down, electrons can drift into it. HSE06 took one point of that mesh, plus r²SCAN's change from there to the whole mesh. Charges are Bader's, from critic2, and count the hole's own. They're only a rough guide to a shift, since a hole makes its atom's basin swell, and the border between two atoms of one element moves easily. So a species' gain of Bader electrons overstates what the hole draws from the slab, most of all where its atom is bonded to the surface. A bond here is a distance within about 0.4 Å of the sum of two covalent radii. For H that is 0.3 Å, so a line's fragment may be named without an H that bridges to the surface.", "scale": "The calculation gives only differences, so each functional is made to match one measured line of each element, which no shift depends on: Si 2p3/2 at 107.1 eV in SiH4 gas (our estimate from the 107.3 eV that Ozaki et al., 2016 give for Si 2p, which we take for the doublet's centre); Cl 2p3/2 at 207.39 eV in HCl gas (as given by Beach, 1985).", "known_errors": "Our lab check was on bare and ended faces of Si, Ge, diamond and SiC, small organic molecules on Si and Ge, and bare III–V faces. r²SCAN missed 31 measured shifts between two lines of one element in one sample by 0.12 eV on average, or 25% of their mean size (HSE06 by 0.12 eV and PBEsol by 0.14 eV), and by 0.6 at most, and had the right sign in 24 of the 25 of 0.2 eV or more. It missed 6 distances between lines of unlike elements by 0.17 eV on average, or 0.06% (HSE06 by 0.16 eV and PBEsol by 0.24 eV), and by 0.3 at most. In a change of those from one species or surface to another it missed by 0.23 eV, or 25% of the changes' mean size. That met our own marks. It had no case like this one, with such a species on this sort of substrate, so these values' errors may be larger. On the molecules by which we chose the PAW files, r²SCAN's shifts differed on average from those of all-electron PySCF, whose whole core relaxes, by 0.18 eV for Si (7%; 6 molecules; 0.11 eV in the final-state part alone) and 0.09 eV for Cl (3%; 7 molecules; 0.03 eV in the final-state part alone). In tests on a few insulators and semiconductors, a line moved by 0.03 eV on average and 0.16 at most with the holes twice as far apart, at the same coverage (21 holes, in PBEsol); by 0.03 eV on average and 0.10 at most with a thicker slab (9 holes, in PBEsol); by 0.01 eV on average and 0.08 at most with a finer k-mesh (15 holes, in PBEsol); by 0.03 eV on average and 0.13 at most with a cutoff of 600 eV and exact projectors (9 holes, in r²SCAN). No shift of a surface species from a free molecule was checked against measurements, and such a one also has the error of the face's vacuum level. The lines are for this coverage, and include the field of the species in the other cells. In three PBEsol tests outside metals, a quarter of the coverage moved a line by 0.14 to 0.37 eV, or 14 to 27% of the species' change to the vacuum level. A line also depends on its structure: bonds 0.02 Å shorter moved one molecule's Hf 4f by 0.22 eV.", "substrate": {"about": "Its own lines are of a hole on one atom near the clean slab's middle, which is only 4 Å under its outermost atoms, moved by their initial-state shifts to the mean of that element's atoms there.", "binding_energy_eV": {"Si 2p3/2": {"r²SCAN": 103.85, "HSE06": 103.91, "PBEsol": 103.99}}, "standard_deviation_of_those_atoms'_levels_in_r²SCAN_eV": {"Si": 0.17}, "electronic_permittivity_in_the_slab's_middle_in_r²SCAN": 11.2, "change_of_the_vacuum_level_from_the_clean_face's_in_r²SCAN_eV": 0.21}, "lines": [{"line": "Si 2p3/2", "atom": "Si1", "which_is": "Si in Cl2HSi, bonded to H and 2 Cl, and to Si of the surface", "atoms_like_it_with_itself": 1, "bond_lengths_ang": {"H": [1.48], "Cl": [2.06, 2.06], "surface Si": [2.34]}, "height_over_the_clean_face's_outermost_heavy_atom_ang": 2.2, "binding_energy_eV": {"r²SCAN": 106.4, "HSE06": 106.46, "PBEsol": 106.29}, "shifts": [{"from": "the substrate's own line", "eV": {"r²SCAN": 2.56, "HSE06": 2.55, "PBEsol": 2.3}, "initial-state_part_in_r²SCAN_eV": 1.52, "final-state_part_in_r²SCAN_eV": 1.04}, {"from": "free SiHCl3's Si bonded to H and 3 Cl", "eV": {"r²SCAN": -3.14, "HSE06": -3.14, "PBEsol": -3.09}, "initial-state_part_in_r²SCAN_eV": -1.03, "final-state_part_in_r²SCAN_eV": -2.11}], "in_r²SCAN": {"bader_charge_without_and_with_the_hole_e": [1.84, 1.17], "species'_gain_of_bader_electrons_with_the_hole": 0.63, "correction_for_the_hole's_images_already_included_eV": 2.77}}, {"line": "Cl 2p3/2", "atom": "Cl2", "which_is": "Cl in Cl2HSi, bonded to Si", "atoms_like_it_with_itself": 2, "bond_lengths_ang": {"Si": [2.06]}, "height_over_the_clean_face's_outermost_heavy_atom_ang": 3.2, "binding_energy_eV": {"r²SCAN": 204.45, "HSE06": 204.42, "PBEsol": 204.4}, "shifts": [{"from": "free SiHCl3's Cl bonded to Si", "eV": {"r²SCAN": -2.15, "HSE06": -2.18, "PBEsol": -2.19}, "initial-state_part_in_r²SCAN_eV": -0.43, "final-state_part_in_r²SCAN_eV": -1.72}], "in_r²SCAN": {"bader_charge_without_and_with_the_hole_e": [-0.75, 0.01], "species'_gain_of_bader_electrons_with_the_hole": 0.4, "correction_for_the_hole's_images_already_included_eV": 2.97}}, {"line": "Si 2p3/2", "atom": "Si3", "which_is": "surface Si bonded to 3 Si, and to Si of the species", "atoms_like_it_with_itself": 1, "bond_lengths_ang": {"Si": [2.36, 2.36, 2.41], "species Si": [2.34]}, "height_over_the_clean_face's_outermost_heavy_atom_ang": 0.0, "binding_energy_eV": {"r²SCAN": 104.02, "HSE06": 104.1, "PBEsol": 104.15}, "shifts": [{"from": "the substrate's own line", "eV": {"r²SCAN": 0.17, "HSE06": 0.19, "PBEsol": 0.16}, "initial-state_part_in_r²SCAN_eV": 0.04, "final-state_part_in_r²SCAN_eV": 0.13}], "in_r²SCAN": {"bader_charge_without_and_with_the_hole_e": [0.1, -1.49], "correction_for_the_hole's_images_already_included_eV": 2.45}}], "agreement_of_the_functionals": {"shifts_whose_sign_they_agree_on": 4, "shifts_whose_sign_they_disagree_on": 0, "their_mean_span": "0.09 eV, or 5% of the shifts' mean size"}, "clean_face's_top_atoms'_binding_energies_in_r²SCAN_eV": ["Si bonded to H and 3 Si, 0.0 Å deep: 104.12", "Si bonded to 4 Si, 1.2 Å deep: 103.87"], "structure": {"about": "In Å, with z along the outward normal. The atoms with lines are numbered, and the rest of the species and the slab's nearest atoms follow.", "cell_ang": [[10.872, 0.0, 0.0], [0.0, 10.872, 0.0], [0.0, 0.0, 23.0]], "atoms": ["Si1 0.00 0.00 0.00", "Cl2 1.78 -0.22 1.02", "Si3 0.32 -0.72 -2.20", "H -1.04 -0.68 0.80", "Cl -0.46 2.01 -0.01", "Si -1.51 -1.63 -3.38", "Si 1.23 1.09 -3.40", "Si 2.01 -2.43 -2.19", "H -3.17 2.68 -0.76", "H 2.38 -2.82 -0.80", "H 2.65 2.43 -0.78", "H -2.82 -3.05 -0.77", "H -0.34 5.38 -0.77", "Si 2.51 -0.19 -4.89", "Si -0.22 -2.91 -4.88"]}, "run_times": ["the ground state of a slab in VASP, in PBEsol and then r²SCAN, with its answer to a field (83 atoms): 473 s on 16 vCPUs (AMD EPYC).", "the ground state of a slab in VASP, in PBEsol and then r²SCAN and then HSE06 (83 atoms): 430 s on 16 vCPUs (AMD EPYC).", "a core hole of a slab in VASP, in PBEsol and then r²SCAN, 3 runs (83 atoms): 257 to 292 s each on 16 vCPUs (AMD EPYC).", "a core hole of a slab in VASP, in PBEsol and then r²SCAN and then HSE06, 3 runs (83 atoms): 332 to 424 s each on 16 vCPUs (AMD EPYC)."]}